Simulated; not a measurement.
{"fragment": "CHNH", "formula": "CH2N", "face": "Al₃Sc(111)", "about": "Part of a network of reactions for the thermal atomic layer deposition of Al3Sc on itself. The slab was cut from the crystal at rev-vdW-DF2's lattice (a = 4.094 Å), and is 7.3 Å thick, with its lowest 50% of atoms held and Al and Sc outermost. In rev-vdW-DF2 it had the lowest surface energy of 9 endings of 5 low-index faces that aren't polar, each in its smallest cell, at chemical potentials midway between those of the film's equilibria with its two neighbouring solids. In rev-vdW-DF2's tests of this slab with Cl, CO and an adatom, a finer k-mesh than the energies' moved an energy of adsorption by up to 0.03 eV (2.3%), a wider cell (where the site was the same) by 0.04 eV (2.8%), and more held layers by 0.11 eV (7.6%), where the percentages are of those energies' mean size.", "method": "Plane-wave PAW DFT. rev-vdW-DF2 made the structures and vibrations, from starts that learned potentials proposed, and r²SCAN+rVV10, optB88-vdW and RPBE are single points on those structures. optB88-vdW is close kin to rev-vdW-DF2, so their agreement shows little, and RPBE has no dispersion, so it binds large fragments too weakly. A star marks what is adsorbed. Each fragment is alone in its cell on a clean face, where a film that grows is crowded and rough. Energies are electronic, with no zero-point energy unless they say so. The slab is Al48Sc16, with its lowest 32 atoms held, in a cell of 1.16 nm² by 22.5 Å, with a dipole correction. Its k-mesh is 2×2 shifted for structures and 3×3 shifted for energies, which are extrapolated from a Gaussian smearing of 0.2 eV. Each energy had a search for lower electronic states. rev-vdW-DF2's also tested for a magnet, and the other methods have spin only where it found one. Free molecules and solids were relaxed in rev-vdW-DF2 too, in cells and meshes of their own, and each method has one cutoff for them and the slab. Atoms count as bonded within 1.22 times the sum of their covalent radii plus 0.1 Å, and hollows of different stacking aren't told apart. Wavenumbers are with the slab held still, so by the reduced mass the stretch of a bond to one of its atoms is too low, by up to about half where that atom is much the lighter.", "search": "The learned potential PET-MAD relaxed 40 starts, which were made by docking it at random sites. It then tried 16 changes to the lowest. Another learned potential relaxed 96 more starts. DFT relaxed 4 of the proposed structures.", "known_errors": ["Against 9 binding energies of H, O and small molecules on Ru, Rh and Ir, derived from measurements, the mean absolute error was 0.33 eV (29% of the mean size) in rev-vdW-DF2, 0.49 (43%) in r²SCAN+rVV10, 0.33 (29%) in optB88-vdW and 0.29 (25%) in RPBE. In rev-vdW-DF2, all of them were too strong. RPBE's error is mostly that of NH₃ and two alkanes, which it binds too weakly or not at all. In rev-vdW-DF2, 7 differences between them of over 0.2 eV (0.61 on average) were 25% off, and 100% had the right sign. So rev-vdW-DF2 missed our pass mark (0.2 eV and 25%, with differences under 50% off and 85% right in sign). Trends between faces are barely tested. No measured case had a halogen, a precursor or a large ligand, or was on Mo or a compound.", "A random 75 early fragments were searched again, about three times as hard and from another seed. In rev-vdW-DF2 that found a state over 0.1 eV lower (3% of a mean formation energy) in 6 of them, by at most 0.8 eV. The larger ones among them had had about 50 to 65 starts on PET-MAD, where later ones have 112."], "formation_energy_eV": {"reaction": "CH4(g) + NH3(g) → CHNH* + 2.5 H2(g)", "rev-vdW-DF2": 0.86, "r²SCAN+rVV10": 1.03, "optB88-vdW": 0.78, "RPBE": 1.65, "range": "0.87 eV, 81% of their mean size (0.25 eV without RPBE)", "signs": "agree"}, "in_rev-vdW-DF2": {"bonded": "C to 1 Al and 1 Sc; N to 1 Al and 1 Sc", "bonds_to_the_slab_Å": {"C1–Al(s)": [1.98], "C1–Sc(s)": [2.39], "N3–Al(s)": [1.94], "N3–Sc(s)": [2.32]}, "own_bonds_Å": {"C1–H2": 1.1, "C1–N3": 1.38, "N3–H4": 1.03}, "bader_charge_e": -1.52, "bader_charges_e": {"C1": -0.46, "H2": 0.03, "N3": -1.46, "H4": 0.36}, "work_function_eV": {"clean": 4.43, "with_it": 4.09}, "d_band_centre_of_the_bonded_atoms_when_clean_eV": 1.95, "largest_move_of_a_slab_atom_Å": 0.18, "wavenumbers_cm-1": "238 251 350 409 519 589 736 1087 1147 1297 2995 3345", "poses_and_their_eV_above_it_on_the_structures_mesh": [["C to 1 Al and 1 Sc; N to 1 Al and 1 Sc", 0.0], ["C to 1 Al and 1 Sc; N to 1 Al and 1 Sc", 0.02], ["C to 2 Al and 1 Sc; N to 1 Sc", 0.48], ["C to 2 Al and 1 Sc; N to 2 Al and 1 Sc", 0.48]], "structure_Å": "C1 0.00 0.00 1.44; H2 0.51 -0.27 2.38; N3 -0.66 1.21 1.41; H4 -0.62 1.80 2.26; Sc(s) 1.02 1.44 -0.17; Al(s) -0.39 -1.22 -0.07; Al(s) -1.96 1.47 -0.01"}, "run_times": ["a search for a fragment's poses with the learned potential PET-MAD (68 atoms): 157 s on 16 vCPUs (AMD EPYC).", "relaxations with a learned potential, and not DFT (68 atoms): 13 s on one shared H100.", "rev-vdW-DF2 relaxation of a slab, 5 runs (64 to 68 atoms): 17 to 151 s each on 16 vCPUs (AMD EPYC, Intel Xeon).", "rev-vdW-DF2 single point on a slab, with a search for lower electronic states, 3 runs (64 to 68 atoms): 12 to 181 s each on 16 vCPUs (AMD EPYC).", "r²SCAN+rVV10 single point on a slab, with a search for lower electronic states, 2 runs (64 to 68 atoms): 69 to 92 s each on 16 vCPUs (AMD EPYC).", "optB88-vdW single point on a slab, with a search for lower electronic states, 2 runs (64 to 68 atoms): 27 to 29 s each on 16 vCPUs (AMD EPYC).", "RPBE single point on a slab, with a search for lower electronic states, 2 runs (64 to 68 atoms): 25 to 35 s each on 16 vCPUs (AMD EPYC).", "rev-vdW-DF2 force constants of an adsorbate by finite differences in the DFT code (68 atoms): 309 s on 16 vCPUs (AMD EPYC)."]}